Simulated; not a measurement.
{"formula": "Ca5AuGa2", "space_group": "I4/mcm", "property": "Mössbauer parameters", "of": {"nucleus": "197Au"}, "method": {"name": "r²SCAN", "program": "dft", "known_error": "Those of linear gold(I) were 11 to 38% too small, and those of square-planar gold(III) up to 1.9 mm/s off, most of all where the measured one is near zero."}, "notes": ["Spin–orbit coupling is left out, which can move the gradients at and beside Au. In our tests it moved some heavy elements' by next to nothing, and Bi's in Bi₂Se₃ by over half.", "The line was fitted to shifts from −1.47 to +2.45 mm/s, so one outside that range may be further off."], "values": {"sites": {"Au": {"isomer_shift_mm_per_s": null, "quadrupole_splitting_mm_per_s": -0.88, "Vzz_1e21_V_per_m2": -8.3, "asymmetry": 0, "Vzz_axis": "along c"}}}, "structure": {"cell": {"a": 7.797, "c": 15.007}, "sites": [["Ca", "4c", 0, 0, 0], ["Ca", "16l", 0.1744, 0.6744, 0.1445], ["Au", "4a", 0, 0, 0.25], ["Ga", "8h", 0.3867, 0.8867, 0]], "relaxed_in": "r²SCAN", "starting_structure": "a calculated one from the Alexandria database"}, "ground_state": {"method": "r²SCAN", "program": "dft", "energy_above_hull_meV_per_atom": 32, "magnetic_order": "none"}, "notes_on_the_results": {"notes": ["The parameters are for atoms at rest. Velocities are for the γ ray of 77.3 keV. The splitting has the sign of eQVzz, for the ground level's tabulated quadrupole moment Q of +547 mb (Stone, IAEA, INDC(NDS)-0833, 2021).", "At Au the isomer shift comes out as +5.77 mm/s.", "By Löwdin's projections in the DFT code, Au's d orbitals hold 9.72 electrons, and dxy + dx²−y² − (dxz + dyz)/2 − dz² is −0.01, with z along the axis of Vzz. These counts move charge from anions to cations, so they compare only between sites with like neighbours, and to about 0.03 electron. A positive imbalance makes Vzz more positive, but uneven p orbitals, which aren't counted, often outweigh it.", "The isomer shift is against a source in Pt, from the density at the nucleus by a straight line that is fitted to the measured shifts of 12 sites. It misses those by nearly a fifth of their range, so the shift isn't given as a value."]}, "run_times": {"this_property": ["r²SCAN single point with electric field gradients (16 atoms, 432 k-points): 1.7 min on 4 vCPUs (Intel Xeon).", "r²SCAN single point with electric field gradients on a coarser k-mesh as a check (16 atoms, 200 k-points): 61 s on 4 vCPUs (Intel Xeon).", "r²SCAN single point (16 atoms, 200 k-points): 43 s on 4 vCPUs (AMD EPYC).", "Together these used 14 vCPU-minutes."]}}